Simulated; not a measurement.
{"formula": "Cs2CuPuBr6", "space_group": "C2/m", "property": "refractive index and optical absorption", "method": {"name": "r²SCAN+rVV10 by independent particles, moved to HSE06's gap, without excitons, local fields, phonons or spin–orbit coupling", "program": "dft", "known_error": "We have no test on magnets, and in our tests on 54 other crystals with direct gaps over 1.2 eV, it missed the refractive index measured below the gap by 3% on average."}, "notes": ["Spin–orbit coupling, which is left out, splits a partly filled f shell, and may change the gap and this spectrum markedly.", "The onsets share the error of HSE06's gap. We have no test on such magnets, and in our tests on four magnetic dioxides of actinides HSE06 missed the measured gap by 0.3 eV on average.", "Coordinates of k are in the reciprocal axes of the conventional cell.", "The remaining notes are on the crystal's structure and ground state.", "r²SCAN binds monovalent Cu in halides too weakly against divalent Cu and the metal, by 0.3 to 0.5 eV for each Cu atom in our tests against measurement. So it makes the real CuCl, CuBr and CuI unstable, and halides with less Cu too stable.", "A partly filled 5f shell has several states in r²SCAN, and a calculation can end in one that is up to 0.1 eV per atom above the lowest, with another gap and another ranking of the magnetic orders. An order of the 5f electrons can distort a crystal far more here than it really does: in our tests it strained a cubic one by 3.5%.", "r²SCAN puts the filled 5f levels of plutonium too high and the empty ones too low, so the real gap may be much wider than r²SCAN's, as it was by 1.5 to 2 eV in our tests of three dioxides.", "With spin–orbit coupling a gap in r²SCAN+rVV10 is usually too narrow, so it needn't be nearer the real one than the gap without.", "r²SCAN+rVV10 can choose the wrong magnetic order, or give one to a crystal that really has none."], "caution": "Some of these results are doubtful; see the notes after them.", "values": {"refractive_index_at_long_wavelengths": 1.8, "electronic_permittivity": 3.25, "refractive_index_at_589_nm": 1.84, "refractive_index_at_589_nm_by_polarisation": {"nearly perpendicular to the bc plane": 1.81, "along b": 1.82, "at 6° from c": 1.89}, "birefringence_at_long_wavelengths": 0.056, "birefringence_at_589_nm": 0.073, "abbe_number": 28, "onset_of_direct_absorption_at_1_per_μm_eV": 3.13, "onset_above_band_gap_eV": 0.09, "onset_of_direct_absorption_at_10_per_μm_eV": 5.12, "direct_absorption_at_589_nm_per_μm": 0, "efficiency_of_an_ideal_solar_cell_0.5_μm_thick_by_direct_absorption_percent": 2.4}, "structure": {"cell": {"a": 13.046, "b": 7.859, "c": 6.665, "beta": 91.18}, "sites": [["Cs", "4i", 0.3487, 0, 0.2273], ["Cu", "2a", 0, 0, 0], ["Pu", "2c", 0, 0, 0.5], ["Br", "4i", 0.1527, 0, 0.8183], ["Br", "8j", 0.1025, 0.2587, 0.2825]], "relaxed_in": "r²SCAN+rVV10", "starting_structure": "a calculated one from the Alexandria database"}, "ground_state": {"method": "r²SCAN+rVV10", "program": "dft", "energy_above_hull_meV_per_atom": 21, "magnetic_order": "ferromagnetic", "kind_of_order_is_decided_in_this_method": false}, "notes_on_the_results": {"notes": ["Every transition is moved up by 2.07 eV, which makes the least direct gap 3.10 eV, as in HSE06. The band gap in HSE06 is 3.04 eV, and without phonons nothing is absorbed between the two.", "The transition across r²SCAN+rVV10's least direct gap, at the zone-boundary point k = (0.5, 0.5, −0.5), is forbidden or nearly so: its Kane energy 2|p|²/m is under 0.01 eV. No transition at that point up to 3.0 eV higher has a mean Kane energy of 1 eV.", "Some polarisation reaches 1 per μm at 3.11 eV, and at 3.65 eV all of them do, a spread of 0.54 eV. The first polarisation lies along c and the last along b, 90° apart. In between, the strongest absorption falls back to 0.07 per μm, at 3.31 eV.", "Up to 10 eV, the mean ε₂, smoothed by 0.1 eV, has peaks of 0.43 at 3.5 eV and 1.3 at 6.1 eV.", "Sunlight (AM1.5G) offers 1.7 mA/cm² above the band gap of 3.04 eV, of which a film 500 nm thick on a mirror, with no reflection at its front, absorbs 1.0 by direct transitions. With only the radiative loss of a perfect absorber with that gap, a film's efficiency would be 2.4%. That is as uncertain as the absorption near the edge.", "The shift exceeds the gap that it corrects, so the strength of the absorption near the edge is uncertain. Where that absorption is strong, the index is uncertain too, even at long wavelengths. In a magnet one shift for all transitions is crude, and those within an ion's own shell, which colour many such crystals, are missing. With Pu, spin–orbit coupling could lower the edge by anything from almost nothing to about 1.2 eV, and no value from this spectrum is corrected for that. If p, d or f levels of Pu form a band edge, spin–orbit coupling mixes them, which can brighten a weak or forbidden transition, though not one that parity forbids, and can shrink the spread between polarisations. r²SCAN+rVV10 misplaces the f levels of Pu, so the transitions from or to them are unreliable.", "The remaining notes are on the crystal's structure and ground state.", "The crystal's relaxation began in space group P-3m1 with 10 atoms in the primitive cell, and didn't keep that symmetry.", "The ground state's moments on plutonium are the spins alone, without the orbital moments that spin–orbit coupling brings. The real moments on plutonium, and their order, may be quite different, or they may vanish.", "The magnetic order is undecided, since the lowest states are too close to rank with confidence."]}, "run_times": {"this_property": ["HSE06 single point with band energies, 2 runs (10 atoms, 36 k-points, bands at 5 k-points, spin-polarised): 4.9 to 15 min each on 16 vCPUs.", "PBEsol+U single point, 2 runs (10 atoms, 9 k-points, spin-polarised): 9 to 16 s each on 4 vCPUs (AMD EPYC).", "PBEsol+U search for the lowest filling of the orbitals (10 atoms, 9 k-points, spin-polarised, light settings): 48 s on 4 vCPUs (AMD EPYC).", "r²SCAN+rVV10 single point with independent-particle optics, 2 runs (10 atoms, 135 k-points, spin-polarised): 80 s (1 k-point for the optics, 30 empty bands) and 3.9 min (71 empty bands, k·p interpolation between the k-points) on 16 vCPUs (AMD EPYC).", "Together these used 6.7 vCPU-hours."]}}